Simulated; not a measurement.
{"formula": "Cd2ZnSe2S", "space_group": "Cmc2_1", "property": "point defect", "of": {"defect": "F on S's site"}, "method": {"name": "HSE06 supercell at one k-point, with the atoms held where r²SCAN+rVV10 left them after a search in PBEsol, and corrected for its size", "program": "VASP 6.6.1, with our DFT code for the band gap and the permittivities, and pydefect 0.10.1 for the correction"}, "notes": ["Charges from +1 to −1 were calculated, in a supercell of 48 atoms whose images lie 9.8 Å apart. There, at one mean-value k-point, away from Γ, VASP relaxed twelve defect structures with PBEsol, and then, with r²SCAN+rVV10, the best at each charge that the defect held. A relaxation stops, often at its first step in the second functional, once it is predicted to gain under 4 meV more in the first or 8 meV in the second, and that gain is counted. One that runs out of steps may have up to 50 meV left. The size correction (after Kumagai and Oba) uses a static permittivity of 9.2 to 9.8 by axis.", "Only the nearest neighbours are listed, so longer bonds may be left out.", "The remaining notes are on the crystal's structure and ground state.", "The gap in r²SCAN+rVV10 is typically 20 to 30% too narrow, by our tests."], "caution": "Some of these results are doubtful; see the notes after them.", "structure": {"cell": {"a": 12.505, "b": 7.166, "c": 6.708}, "sites": [["Cd", "8b", 0.1588, 0.1754, 0], ["Zn", "4a", 0, 0.3515, 0.4833], ["Se", "8b", 0.1557, 0.1793, 0.6059], ["S", "4a", 0, 0.3563, 0.1348]], "relaxed_in": "r²SCAN+rVV10", "starting_structure": "a calculated one from the Alexandria database"}, "values": {"host_band_gap_eV": 2.03, "stable_charges": [1, -1], "further_charges_may_be_stable": true, "transition_levels": [{"charges": "+1/-1", "above_valence_band_eV": 1.97, "below_conduction_band_eV": 0.06}]}, "ground_state": {"method": "r²SCAN+rVV10", "program": "our DFT code", "energy_above_hull_meV_per_atom": 22, "magnetic_order": "none"}, "notes_on_the_results": {"notes": ["VASP then ran HSE06 on three of the defect's structures and on the perfect cell, with the atoms held. Those are the states that were stable in r²SCAN or might become so, and the hybrid hasn't tested any other charge. The valence-band top is the perfect cell's highest level, moved by r²SCAN's step from its k-point to the true top, and the gap of 2.0 eV is HSE06's by our DFT code.", "As the Fermi level rises through the gap, the defect's charge goes from +1 to −1. (+1/−1) lies 1.97 eV above the valence-band top and 0.06 eV below the conduction-band bottom. It takes more than one electron at once, but there the charge 0 lies 0.04 eV higher by a hydrogen-like estimate, so near that a negative U isn't shown.", "Counting from the valence-band top, the study from r²SCAN+rVV10's energies, in the same gap, has (+1/−1) at 1.76 eV.", "At a charge of +1, it has 1 Zn at 2.06 Å and 2 Cd at 2.38 Å, where S had 2 Zn at 2.33 Å and 2 Cd at 2.54 Å (of which 1 Zn is now 3.58 Å away), and lies 0.6 Å off the site. At a charge of −1, it has 2 Zn at 1.99 to 2.04 Å, where S had 2 Zn at 2.33 Å and 2 Cd at 2.54 Å (of which 2 Cd are now 2.85 to 2.92 Å away), and lies 1.0 Å off the site.", "The level (+1/−1) lies so near the conduction-band bottom that the charge −1 may not be stable."], "on_the_method": {"known_error": "Twenty donors' levels were 0.13 eV from measured ones on average, but the eight deeper than 0.1 eV were 0.3 off and the worst 1.2."}}, "run_times": {"this_property": ["Our DFT code, r²SCAN single point, 2 runs (12 atoms): 9 s (36 k-points) and 20 s (128 k-points) on 4 vCPUs (AMD EPYC).", "Our DFT code, r²SCAN single point with band energies, 3 runs (12 atoms, 36 k-points): from 10 s (bands at 4 k-points) to 27 s (bands at 57 k-points) on 4 vCPUs (AMD EPYC), summing to 47 s.", "Our DFT code, HSE06 single point (12 atoms, 36 k-points): 69 s on 16 vCPUs (AMD EPYC).", "Our DFT code, r²SCAN single point with band energies (12 atoms, 64 k-points, bands at 4 k-points): 20 s on 4 vCPUs (AMD EPYC).", "Our DFT code, r²SCAN DFPT Γ-point phonons, permittivity and Born charges with their ground state (12 atoms, 72 k-points, 6×6×6 k-mesh for the density and further k-points of its own for the field's response): 2.7 min on 16 vCPUs (AMD EPYC).", "pydefect, finite-size charge corrections, 12 runs: 2 to 4 s each on 4 vCPUs, summing to 31 s.", "Its runs, timed or not, include those on the perfect crystal, and the semilocal search for the defect's structures."]}}